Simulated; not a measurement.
{"formula": "CeOs4P12", "space_group": "Im-3", "property": "the elastic constants, and the bulk, shear and Young's moduli", "method": {"name": "small strains, starting from the crystal as relaxed in OFR2", "program": "VASP 6.6.1", "run_in": "OFR2", "as_run": ["VASP strained the relaxed crystal, in OFR2."], "in_general": "The cell is strained slightly along each independent direction, its atoms are relaxed, and the elastic constants are read from the stresses, in the ground state's own method and magnetic order. The moduli are Hill's means for a dense polycrystal at 0 K. They say how a perfect crystal gives at first, and nothing of when it yields or breaks. Our DFT code, VASP or ABINIT gives the forces and stresses, and our own scripts fit the constants to them. Outside our DFT code they also relax the atoms, and they correct VASP's stress for its cutoff."}, "notes": ["VASP strained the relaxed crystal, in OFR2."], "structure": {"cell": {"a": 8.077}, "sites": [["Ce", "2a", 0, 0, 0], ["Os", "8c", 0.25, 0.25, 0.25], ["P", "24g", 0, 0.1435, 0.3546]], "relaxed_in": "OFR2", "starting_structure": "a calculated one from the Materials Project"}, "values": {"bulk_modulus_in_GPa": 185, "shear_modulus_in_GPa": 126, "Young's_modulus_in_GPa": 307}, "notes_on_the_results": {"notes": ["Elastic constants in GPa (atoms relaxed under strains of about 1%): C₁₁ = 360, C₁₂ = 97.3, C₄₄ = 122.", "A polycrystal, by Hill's mean: bulk modulus 185 GPa, shear modulus 126 GPa, Young's modulus 307 GPa, Poisson's ratio 0.22."]}, "run_times": {"this_calculation": ["The learned potential PET-OMat, finite-difference Hessian to precondition DFT's relaxation, 2 runs (17 atoms): 7 s each on 4 vCPUs (Intel Xeon).", "VASP, OFR2 relaxation in a fixed cell for the elastic constants, 2 runs (17 atoms, 9×9×9 k-mesh, 3 steps): 30 to 49 min each on 32 vCPUs.", "Together these used 42 vCPU-hours."]}}